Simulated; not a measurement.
{"title": "H• breaking the last Si–O back bond of (*O)SiF₃, from the Si side, on α-quartz SiO₂(0001) with 9.7 geminal silanols per nm² (after 1 HF)", "sort": "a radical's attack on the last back bond", "process": "chemical etching, by neutral molecules or atoms in a vacuum, with no ions, light or solvent", "equation": "(*O)SiF₃ + H(g) → *O• + SiHF₃(g)", "notation": "A star marks an atom that is bound to the rest of the solid, a dot a dangling bond, and (g) one molecule or atom in the gas.", "surface": "α-quartz SiO₂(0001) with 9.7 geminal silanols per nm². On the reacting Si atom, F and F took the place of OH and OH. The surface had already been through (*O)₂SiF₂ + HF(g) → (*O)SiF₃ + *OH. Each earlier step gave the lowest such product that a search found, whatever its barrier.", "molecules": ["H, hydrogen atom"], "series": [{"series": "A radical breaks one of a surface atom's bonds (the surface: α-quartz SiO₂(0001) with 9.7 geminal silanols per nm²; the site: 1; the bond: to *O (a back bond); the atom's end groups: F₃; the atom's bonds to the solid: 1; the atom that the radical attacks: the reacting one; the earlier steps: 1 × HF)", "what_changes": "the etchant", "here": "H"}, {"series": "A radical breaks one of a surface atom's bonds (the etchant: H; the surface: α-quartz SiO₂(0001) with 9.7 geminal silanols per nm²; the site: 1; the bond: to *O (a back bond); the atom's end groups: F₃; the atom's bonds to the solid: 1; the earlier steps: 1 × HF)", "what_changes": "the atom that the radical attacks", "here": "the reacting one"}, {"series": "A radical breaks one of a surface atom's bonds (the etchant: H; the atom's end groups: F₃; the atom's bonds to the solid: 1; the atom that the radical attacks: the reacting one; the earlier steps: 1 × HF; the kind of bond: one to the solid)", "what_changes": "the surface and its site", "here": "α-quartz SiO₂(0001) with 9.7 geminal silanols per nm²; site 1; (*O)SiF₃; bond to *O (a back bond)"}, {"series": "A radical breaks one of a surface atom's bonds (the etchant: H; the surface: α-quartz SiO₂(0001) with 9.7 geminal silanols per nm²; the site: 1; the atom's end groups at first: F₂; the atom that the radical attacks: the reacting one; the kind of bond: one to the solid; the earlier steps' gas: HF)", "what_changes": "the number of earlier steps on that atom", "here": "1, (*O)SiF₃, bond to *O (a back bond)"}], "method": {"slab": "The slab was cut from the bulk crystal, with five planes of Si. Its lowest layers are held at the bulk's places, and their cut bonds are capped with OH. Its top was annealed with the learned potential PET-MAD-S 1.6, and r²SCAN+rVV10 then chose among several forms. For this record DFT relaxed all but the 56 held atoms of the slab's 147 (Si₃₅H₂₇O₈₂F₃), in a periodic cell of 12.88 by 12.88 Å at 120° (1.44 nm²) that is 25 Å high. The cell's sides and the held atoms' places were set beforehand, with our DFT code, another plane-wave PAW code.", "dft": "Plane-wave PAW DFT in VASP 6.6.1, with a cutoff of 500 eV, the Γ point alone, Gaussian smearing of 0.01 eV and a dipole correction. Each gas is one molecule in a box, at the same cutoff. The PAW datasets are VASP's F_GW_new, H_GW, O_GW_new and Si, whose projectors are applied in real space on slabs. Structures were converged on r²SCAN+rVV10's own forces, to 0.03 eV/Å unless a doubt says otherwise, by our optimiser, in which a learned potential only chooses the next point. Each energy is then a single point from a fresh start, with its total moment held at a whole number. Where a closed shell on a slab had orbitals that polarise easily, or a narrow gap, a start with opposed moments was tried too, and a triplet if that won, if the gap was narrow or, in r²SCAN+rVV10, if one atom had filled and empty levels close together. A molecule with a small gap was tried at other total moments. Other methods began from r²SCAN+rVV10's moments, and on a slab kept an open shell's total. The lowest state is given, and that search can miss a lower one. The values in HSE06-D3(BJ), rev-vdW-DF2 and RPBE are such single points on r²SCAN+rVV10's structures, and not those methods' own minima or saddles. RPBE has no dispersion term, so can put a state that dispersion binds, as it does a large adsorbed molecule, far too high. Short launches in RPBE start each run, seed its spins, and print the charges of r²SCAN+rVV10's orbitals, which they then hold still. Their energies and forces, of which VASP can warn, aren't used. HSE06's exact exchange is on VASP's coarser grid (PRECFOCK = Fast), which by an estimate puts about 1% of such cases off by 0.02 to 0.05 eV, or over 10% of a small value.", "search": "Paths were searched with the potential PET-MAD (PET-MAD-S 1.6, learned from r²SCAN without spin), with D3(BJ) added. From 1 choice of reacting atoms it relaxed 128 poses with the bonds half made, tried to climb from 8 of them to saddles, and drove the bonds from 42 other starts, and found 0 paths. 2 of the lowest paths were then tried in DFT. The record gives one that runs downhill from the gas if there is one, and otherwise the lowest, preferring those without side reactions. Each saddle has a negative curvature in DFT, and was followed down on both sides. A lower path, or another reaction altogether, may exist. Any barrier between the gas and the path's start wasn't searched for in DFT. Beside those counts, a second search from 23 new starts, with another learned potential, offered DFT two further paths. The path that is given came from it. Paths that begin after some other reaction were refused. The lowest product was also sought by a second search, from new starts. DFT also relaxed an adsorbed form that an earlier search had met on this surface, for this step or another. That gave the adsorbed complex. In a further try DFT led the etchant to the bond along 5 open lines, which PET-MAD had helped to choose. On a line, one of the etchant's atoms was held near points 0.2 Å apart while the rest relaxed roughly, and was then let go. Saddles were sought freely from the humps of any line that ended as asked. Of 5 starts, none gave the step's new bonds with no other change, and none took the etchant to another atom or bond.", "clusters": "A value “on a cluster” is the slab's in HSE06-D3(BJ), plus the named method's less HSE06-D3(BJ)'s on H4F3OSi2, which is cut from each structure around the reacting atoms, with H on its 3 cut bonds. A gas is its own cluster. Those runs are PySCF's, all-electron and scalar-relativistic (X2C), with density fitting and no counterpoise correction. The functionals are in x2c-TZVPPall with added diffuse functions, and the VV10 and rVV10 terms are evaluated on densities that were converged without them. CCSD(T) is on restricted Hartree–Fock orbitals in x2c-TZVPPall, with a frozen core, and without the empty natural orbitals that MP2 and HSE06 hardly fill. MP2 adds those orbitals and the step to x2c-QZVPPall with diffuse functions, without extrapolating. Whatever the cluster leaves out, such as most of a molecule's binding by dispersion, stays the hybrid's. As a test of the cut, the change from r²SCAN+rVV10 to HSE06-D3(BJ) in the reaction energy differs by 0.04 eV between cluster and slab, or 2% of that value. In six steps of deposition, ωB97M-V's values on a cluster lay a mean 0.07 eV (6%) from its values on the whole slab in our DFT code, mostly binding more, and 0.19 eV (25%) for one adsorption.", "zero_point_terms": "They are harmonic, from the vibrations of 7 atoms at and around the reacting bonds, with all the others held. DFT's are from central differences of 0.03 Å, which soften the turning of an X–H, so that a free H₂'s or HF's reads up to about 200i cm⁻¹. "}, "known_errors": ["For five abstractions of H from silanes and germane by H or Br atoms in the gas, whose measured activation energies are 0.03 to 0.22 eV, r²SCAN+rVV10 and HSE06-D3(BJ) gave no barrier, and CCSD(T) on r²SCAN+rVV10's paths was 67% too low, so all missed our mark. The highest step of one atom's removal didn't predict the measured activation energies of eight whole etches of Si and SiO₂, and missed our mark. Three of those, all by halogens or their atoms, had a stage for which no path to a stable product was found, and the other five were off by 0.8 eV on average (about 80%). These checks, and any counts of repeated searches, are from calculations in our DFT code, another code. The quickest 26 of 28 steps that were searched afresh in both codes had the same sort of outcome, though in one a search found only a part of the path. Their r²SCAN+rVV10 barriers and other energies differed by a mean 0.018 eV (under 2%), and by at most 0.05 eV but for two reaction energies (0.13 and 0.28 eV), whose searches probably found different products. The other 2 weren't compared.", "In a random 44 steps with a whole barrier, a harder search from another seed moved that by a mean 0.04 eV (3%), and lowered no highest saddle by over 0.05 eV, but in two it found only a barrier 0.3 or 0.5 eV (5 or 48%) higher. Of eight with a partial or stray path, it lowered one by 1.05 eV (75% of those barriers' mean). Of 11 with no barrier, it gave a saddle in one. ", "Energies are electronic ones, extrapolated to no smearing, with no zero-point, thermal or entropy terms and no spin–orbit coupling. They hold for this slab and coverage, and the slab's size wasn't varied for this case.", "A surface that earlier steps prepared may not be in its lowest form. ", "A radical's barrier depends on the side from which it comes, and even a harder search can miss the best side. "], "doubts": ["Semilocal DFT spreads an unpaired electron too widely, which usually lowers a radical's barriers, and can remove them."], "reacting_bonds": {"mechanism_searched": "The radical binds to the reacting Si atom, and the bond parts. An attack on the bond's other atom is another step.", "site_and_mechanism": "directly", "bonds_to_form": ["Si85–H148"], "bonds_to_break": ["Si85–O78"]}, "outcome": "One saddle was found on the path. The step's largest rise is from the adsorbed complex to the products apart.", "values": [{"quantity": "barrier", "definition": "The energy of the saddle less that of the adsorbed complex. The path itself starts 0.05 eV above the latter, and no barrier between those two was calculated.", "eV": {"r²SCAN+rVV10": 1.81, "CCSD(T) on a cluster": null, "HSE06-D3(BJ)": 1.87, "rev-vdW-DF2": 1.52, "RPBE": 1.22, "ωB97M-V on a cluster": null}, "agreement": "The slab's 3 methods with dispersion span 0.35 eV, or 19% of r²SCAN+rVV10's value.", "zero_point_term_to_add_eV": {"r²SCAN+rVV10": 0.13}}, {"quantity": "saddle's energy from the gas", "definition": "The energy of the saddle less that of the reactants apart. It's negative where the saddle lies below the gas's level.", "eV": {"r²SCAN+rVV10": 1.7, "CCSD(T) on a cluster": 2.04, "HSE06-D3(BJ)": 1.84, "rev-vdW-DF2": 1.43, "RPBE": 1.28, "ωB97M-V on a cluster": 1.89}, "agreement": "The slab's 3 methods with dispersion agree on the sign, and span 0.41 eV, or 24% of r²SCAN+rVV10's value. RPBE, without dispersion, has the same sign as r²SCAN+rVV10.", "zero_point_term_to_add_eV": {"r²SCAN+rVV10": 0.16}}, {"quantity": "reverse barrier", "definition": "The energy of the saddle less that of the path's end.", "eV": {"r²SCAN+rVV10": 0.08, "CCSD(T) on a cluster": 0.24, "HSE06-D3(BJ)": 0.16, "rev-vdW-DF2": 0.08, "RPBE": 0.33, "ωB97M-V on a cluster": 0.18}, "agreement": "The slab's 3 methods with dispersion span 0.08 eV.", "zero_point_term_to_add_eV": {"r²SCAN+rVV10": 0.0}}, {"quantity": "largest rise", "definition": "Each method's own largest rise from one state to a later one, between the reactants and the products, among the states that it calculated. In r²SCAN+rVV10 it's from the adsorbed complex to the products apart.", "eV": {"r²SCAN+rVV10": 2.19, "CCSD(T) on a cluster": null, "HSE06-D3(BJ)": 2.12, "rev-vdW-DF2": 1.8, "RPBE": 1.28, "ωB97M-V on a cluster": null}, "agreement": "The slab's 3 methods with dispersion span 0.39 eV, or 18% of r²SCAN+rVV10's value.", "zero_point_term_to_add_eV": {"r²SCAN+rVV10": 0.1}}, {"quantity": "adsorption energy", "definition": "The energy of the adsorbed complex less that of the reactants apart. It's negative where the gas binds, before it reacts. Only places near the reacting sites were searched.", "eV": {"r²SCAN+rVV10": -0.11, "CCSD(T) on a cluster": null, "HSE06-D3(BJ)": -0.04, "rev-vdW-DF2": -0.09, "RPBE": 0.07, "ωB97M-V on a cluster": null}, "agreement": "The slab's 3 methods with dispersion agree on the sign, and span 0.07 eV, or 64% of r²SCAN+rVV10's value. RPBE, without dispersion, has the opposite sign to r²SCAN+rVV10.", "zero_point_term_to_add_eV": {"r²SCAN+rVV10": 0.04}}, {"quantity": "reaction energy", "definition": "The energy of the products apart less that of the reactants apart. It's negative where the step releases energy. The surface after was relaxed from this path's end, and may not be in its lowest form.", "eV": {"r²SCAN+rVV10": 2.08, "CCSD(T) on a cluster": 2.18, "HSE06-D3(BJ)": 2.08, "rev-vdW-DF2": 1.71, "RPBE": 0.72, "ωB97M-V on a cluster": 2.12}, "agreement": "The slab's 3 methods with dispersion agree on the sign, and span 0.37 eV, or 18% of r²SCAN+rVV10's value. RPBE, without dispersion, has the same sign as r²SCAN+rVV10.", "zero_point_term_to_add_eV": {"r²SCAN+rVV10": 0.14}}, {"quantity": "reaction energy before anything leaves", "definition": "The energy of the path's end less that of the reactants apart.", "eV": {"r²SCAN+rVV10": 1.62, "CCSD(T) on a cluster": 1.8, "HSE06-D3(BJ)": 1.68, "rev-vdW-DF2": 1.35, "RPBE": 0.95, "ωB97M-V on a cluster": 1.71}, "agreement": "The slab's 3 methods with dispersion agree on the sign, and span 0.33 eV, or 20% of r²SCAN+rVV10's value. RPBE, without dispersion, has the same sign as r²SCAN+rVV10.", "zero_point_term_to_add_eV": {"r²SCAN+rVV10": 0.17}}, {"quantity": "desorption energy of what leaves", "definition": "The energy of the products apart less that of the path's end. It includes the surface's relaxation afterwards, and no barrier to it was searched for.", "eV": {"r²SCAN+rVV10": 0.46, "CCSD(T) on a cluster": 0.39, "HSE06-D3(BJ)": 0.4, "rev-vdW-DF2": 0.36, "RPBE": -0.23, "ωB97M-V on a cluster": 0.41}, "agreement": "The slab's 3 methods with dispersion agree on the sign, and span 0.10 eV, or 22% of r²SCAN+rVV10's value. RPBE, without dispersion, has the opposite sign to r²SCAN+rVV10.", "zero_point_term_to_add_eV": {"r²SCAN+rVV10": -0.03}}], "rate_constants": {"about": "log₁₀ of rates in s⁻¹ over one saddle at one site, by harmonic transition-state theory. Each takes its method's energies, and r²SCAN+rVV10's quantum vibrations of the atoms that the zero-point terms cover, with those under 50 cm⁻¹ raised to that. The spread is that of the methods with dispersion. It isn't the whole error, since tunnelling, other paths, anharmonic motion and the other atoms' entropy are left out. None is given where a barrier is too low for the theory, or from a molecule that the method binds by under 3kT. They haven't been checked against measurements, and aren't rates of growth or etching.", "tables": [{"of": "From the gas over the saddle. It's for a free site and an ideal gas at 1 Torr, and holds while adsorbed molecules mostly desorb again. None is given where they would mostly fill the site. The products lie above this saddle, so the whole step can be far slower.", "rates": [{"celsius": 25, "log10_per_second": {"r²SCAN+rVV10": -25.9, "CCSD(T) on a cluster": -31.7, "HSE06-D3(BJ)": -28.2, "rev-vdW-DF2": -21.3, "RPBE": -18.9, "ωB97M-V on a cluster": -29.1}, "spread_in_decades": 10.4}, {"celsius": 250, "log10_per_second": {"r²SCAN+rVV10": -12.6, "CCSD(T) on a cluster": -15.9, "HSE06-D3(BJ)": -13.9, "rev-vdW-DF2": -10.0, "RPBE": -8.6, "ωB97M-V on a cluster": -14.5}, "spread_in_decades": 5.9}, {"celsius": 600, "log10_per_second": {"r²SCAN+rVV10": -5.6, "CCSD(T) on a cluster": -7.6, "HSE06-D3(BJ)": -6.4, "rev-vdW-DF2": -4.1, "RPBE": -3.2, "ωB97M-V on a cluster": -6.7}, "spread_in_decades": 3.5}]}, {"of": "Backwards from the path's end over the saddle. The molecule can desorb instead, so this doesn't rank gases by how readily they react.", "rates": [{"celsius": 25, "log10_per_second": {"r²SCAN+rVV10": 10.5, "CCSD(T) on a cluster": 7.7, "HSE06-D3(BJ)": 9.2, "rev-vdW-DF2": 10.5, "RPBE": null, "ωB97M-V on a cluster": 8.7}, "spread_in_decades": 2.8}, {"celsius": 250, "log10_per_second": {"r²SCAN+rVV10": 11.0, "CCSD(T) on a cluster": 9.4, "HSE06-D3(BJ)": 10.2, "rev-vdW-DF2": 11.0, "RPBE": null, "ωB97M-V on a cluster": 10.0}, "spread_in_decades": 1.6}, {"celsius": 600, "log10_per_second": {"r²SCAN+rVV10": 11.3, "CCSD(T) on a cluster": 10.3, "HSE06-D3(BJ)": 10.8, "rev-vdW-DF2": 11.3, "RPBE": null, "ωB97M-V on a cluster": 10.6}, "spread_in_decades": 1.0}]}]}, "notes": ["A separate search over sites and conformers found no product of this equation alone that lies more than 0.05 eV below this path's.", "CCSD(T) on a cluster gave no energy for the adsorbed complex. That calculation wasn't run.", "ωB97M-V on a cluster gave no energy for the adsorbed complex. That calculation wasn't run."], "states": {"about": "All of these are r²SCAN+rVV10's, unless a key names another method. An atom's number is its place in the cell, and a bonded neighbour is any atom within about 1.3 times the sum of the covalent radii, which at a saddle can be a mere contact. Energies count from the surface before the step, with any arriving gas far away. An imaginary wavenumber is from DFT's curvature along a direction that the optimiser's model gave, so its size is roughly a lower limit. Stiff vibrations are the harmonic ones above 1300 cm⁻¹, of the atoms around the reacting bonds alone. An atom's moment is that within its Voronoi cell. A slab's gap and edges are those of the whole thin slab at its k-points, surface states and underside included, so they aren't the material's own. Where a molecule has no bound empty level, its LUMO is a state of its box. The dipole is the whole cell's, and is positive where its positive end is on top. Bader's charges are from VASP's smooth valence density, in basins that critic2 found, and in tests lay up to 0.23 e from those of our DFT code (about 6% of Si's, and 10% of H's). ", "in_order": [{"state": "the surface before the step", "is": "a minimum", "lengths_Å": {"Si85–O78": 1.58}, "bonded_neighbours_Å": {"O78": "Si85 1.58, Si66 1.62", "Si85": "F145 1.57, F146 1.58, F144 1.60, O78 1.58"}, "bader_charges_e": {"O78": -1.63, "Si85": 3.29}, "gap_eV": {"r²SCAN+rVV10": 6.26, "HSE06-D3(BJ)": 7.45}, "band_edges_from_the_vacuum_eV": {"r²SCAN+rVV10": {"highest_filled": -8.18, "lowest_empty": -1.92}, "HSE06-D3(BJ)": {"highest_filled": -9.12, "lowest_empty": -1.66}}, "dipole_e_Å": -0.07, "angles_deg": {"Si85–O78–Si66": 161}}, {"state": "the arriving gas", "is": "an atom of H", "bonded_neighbours_Å": {"H148": "none"}, "bader_charges_e": {"H148": 0.0}, "moments_muB": {"molecule": 1.0, "H148": 1.0}}, {"state": "the adsorbed complex", "is": "a minimum off the path, the lowest that was found with the gas whole, which may lie at another site", "energy_eV": -0.11, "lengths_Å": {"H148–H127": 2.19, "H148–Si91": 3.24}, "bonded_neighbours_Å": {"Si91": "O125 1.61, O84 1.62, O76 1.63, O137 1.63", "H127": "O121 0.96", "H148": "none"}, "bader_charges_e": {"Si91": 3.23, "H127": 0.67, "H148": 0.02}, "moments_muB": {"cell": 1.0, "H148": 0.92}, "gap_eV": {"r²SCAN+rVV10": 4.71, "HSE06-D3(BJ)": 6.67}, "dipole_e_Å": -0.03}, {"state": "the path's start", "is": "a minimum", "energy_eV": -0.06, "lengths_Å": {"Si85–H148": 3.61, "Si85–O78": 1.58}}, {"state": "the saddle", "is": "a saddle", "energy_eV": 1.7, "lengths_Å": {"Si85–H148": 1.46, "Si85–O78": 2.24}, "angles_deg": {"O78–Si85–H148": 69}, "stiff_vibrations_per_cm": [2292], "bonded_neighbours_Å": {"O78": "Si66 1.67, Si85 2.24", "Si85": "H148 1.46, F145 1.59, F144 1.59, F146 1.59, O78 2.24", "H148": "Si85 1.46"}, "bader_charges_e": {"O78": -0.97, "Si85": 3.13, "H148": -0.59}, "moments_muB": {"cell": 1.0, "O78": 0.78}, "gap_eV": {"r²SCAN+rVV10": 1.22, "HSE06-D3(BJ)": 2.64}, "dipole_e_Å": -0.18}, {"state": "the path's end", "is": "a minimum", "energy_eV": 1.62, "lengths_Å": {"Si85–H148": 1.45, "Si85–O78": 2.81}, "stiff_vibrations_per_cm": [2368], "bonded_neighbours_Å": {"O78": "Si66 1.65", "Si85": "H148 1.45, F144 1.57, F145 1.58, F146 1.59", "H148": "Si85 1.45"}, "bader_charges_e": {"O78": -0.91, "Si85": 3.13, "H148": -0.62}, "moments_muB": {"cell": 1.0, "O78": 0.85}, "gap_eV": {"r²SCAN+rVV10": 1.64, "HSE06-D3(BJ)": 3.17}, "dipole_e_Å": -0.04}, {"state": "the surface after the step", "is": "a minimum", "bonded_neighbours_Å": {"O78": "Si66 1.66"}, "bader_charges_e": {"O78": -0.9}, "moments_muB": {"cell": 1.0, "O78": 0.86}, "gap_eV": {"r²SCAN+rVV10": 1.61, "HSE06-D3(BJ)": 3.16}, "band_edges_from_the_vacuum_eV": {"r²SCAN+rVV10": {"highest_filled": -8.11, "lowest_empty": -6.5}, "HSE06-D3(BJ)": {"highest_filled": -9.05, "lowest_empty": -5.89}}, "dipole_e_Å": -0.01}, {"state": "the leaving gas", "is": "a molecule of SiHF₃", "lengths_Å": {"Si85–H148": 1.46}, "stiff_vibrations_per_cm": [2353], "bonded_neighbours_Å": {"Si85": "H148 1.46, F146 1.57, F145 1.57, F144 1.57", "H148": "Si85 1.46"}, "bader_charges_e": {"Si85": 3.13, "H148": -0.63}, "homo_lumo_gap_eV": {"r²SCAN+rVV10": 9.83, "HSE06-D3(BJ)": 10.44}}]}, "structures": {"about": "Positions in Å of the reacting groups and the atoms that hold them, with the vacuum along +z. The minima and saddles are r²SCAN+rVV10's. The slab is periodic in its plane, so two bonded atoms may be printed a cell apart.", "the path's start": "Si66 4.15 0.95 12.49; O78 3.82 -0.02 13.74; Si85 3.02 -0.79 14.87; F144 3.99 -0.85 16.13; F145 2.76 -2.31 14.57; F146 1.77 -0.03 15.47; H148 3.58 1.84 17.27", "the saddle": "Si66 4.11 0.89 12.50; O78 3.66 -0.09 13.77; Si85 3.25 -0.18 15.97; F144 3.13 -0.03 17.54; F145 3.65 -1.70 15.79; F146 1.75 0.08 15.52; H148 4.30 0.81 15.67", "the path's end": "Si66 4.11 0.88 12.49; O78 3.73 -0.08 13.78; Si85 3.07 -0.23 16.51; F144 2.72 -0.29 18.04; F145 3.57 -1.67 16.09; F146 1.69 0.08 15.77; H148 4.07 0.79 16.27"}, "run_times": ["search for the lowest product with the learned potential PET-MAD and D3(BJ), 2 runs (147 to 148 atoms): 596 to 991 s each on 16 vCPUs (AMD EPYC).", "relaxations with the learned potential PET-MAD and D3(BJ) (147 atoms): 961 s on 8 vCPUs (AMD EPYC).", "search for the step's paths with the learned potential PET-MAD and D3(BJ) (148 atoms): 9,559 s on 16 vCPUs (AMD EPYC).", "starts for a second search with the learned potential PET-MAD and D3(BJ) (148 atoms): 467 s on 8 vCPUs (AMD EPYC).", "searches for saddles and their ends with a learned potential, and not DFT (148 atoms): 340 s on one shared H100.", "single points on a second search's paths with the learned potential PET-MAD and D3(BJ) (148 atoms): 309 s on 4 vCPUs (AMD EPYC).", "first guesses at the step's saddles with the learned potential PET-MAD and D3(BJ) (148 atoms): 487 s on 16 vCPUs (AMD EPYC).", "relaxations with a learned potential, and not DFT (143 atoms): 20 s on one shared H100.", "checks of the proposed structures with the learned potential PET-MAD and D3(BJ) (148 atoms): 82 s on 8 vCPUs (AMD EPYC).", "search for open lines to the bond with the learned potential PET-MAD and D3(BJ) (148 atoms): 966 s on 16 vCPUs (AMD EPYC).", "single points of a molecule or a capped cluster in HSE06-D3(BJ), ωB97M-V, r²SCAN+rVV10, in a triple-zeta basis, in PySCF, 6 runs (1 to 10 atoms): 7 to 150 s each on 8 vCPUs (AMD EPYC, Intel Xeon).", "CCSD(T) of a molecule or a capped cluster in a triple-zeta basis, with MP2 in a quadruple-zeta one, in PySCF, 4 runs (1 to 9 atoms): 4 to 77 s each on 8 vCPUs (AMD EPYC, Intel Xeon).", "CCSD(T) of a molecule or a capped cluster in a triple-zeta basis, with MP2 in a quadruple-zeta one, in PySCF, 2 runs (10 atoms): 599 to 686 s each on 16 vCPUs (AMD EPYC)."]}